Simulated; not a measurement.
{"formula": "TlSrCeCl6", "space_group": "P-31c", "property": "effective masses", "method": {"name": "r²SCAN+U without spin–orbit coupling or phonons, as the bare bands' conductivity masses, averaged over each edge's carriers at 300 K", "program": "The DFT code and BoltzTraP2 26.3.1"}, "notes": ["A carrier's mass is the harmonic mean over directions.", "The distance to the next band is the least at one k-point, among the states within 0.1 eV of the edge.", "A density-of-states mass is that of one band with both spins which would hold as many carriers.", "Spin–orbit coupling on its heavy atoms can change the masses markedly.", "The moments are held in their order, which a real crystal may have lost at 300 K. Another order, even of nearly the same energy, can halve or double a heavy mass.", "Values are capped at 50 mₑ. A heavier mass is only rough, and the interpolation's noise can make it far too light.", "These masses can depend strongly on the U, and with the same U two codes differed by a quarter in one of our tests. Real carriers in such a crystal may hop as small polarons, which are left out.", "The remaining notes are on the crystal's structure and ground state.", "In our tests on UO₂, CeO₂ and CeF₃, the gap in r²SCAN+U was about 1 to 3 eV too narrow (against the measured gaps in Chen and Kaltsoyannis, J. Phys. Chem. C 126, 11426, 2022; Lukens et al., Chemical Science, 2023; and Itoh et al., Journal of Luminescence, 2009).", "r²SCAN+U can choose the wrong magnetic order, or give one to a crystal that really has none."], "caution": "Some of these results are doubtful; see the notes after them.", "structure": {"cell": {"a": 7.503, "c": 13.004}, "sites": [["Tl", "2b", 0, 0, 0], ["Sr", "2c", "1/3", "2/3", 0.25], ["Ce", "2d", "2/3", "1/3", 0.25], ["Cl", "12i", 0.0125, 0.3714, 0.6325]], "relaxed_in": "r²SCAN+U (U = 1 eV on Ce)", "starting_structure": "a calculated one from the Alexandria database"}, "values": {"electron_mass_mₑ": "over 50", "electron_masses_by_direction_mₑ": {"in the ab plane": "over 50", "along c": "over 50"}, "electron_density_of_states_mass_mₑ": 33, "effective_density_of_conduction_states_at_300_K_per_cm3": 4.8e+21, "conduction_bottom_at": "M", "distance_to_the_next_conduction_band_of_its_spin_eV": 0.0, "distance_to_the_conduction_bottom_of_the_other_spin_eV": 0.83, "hole_mass_mₑ": "over 50", "hole_masses_by_direction_mₑ": {"in the ab plane": "over 50", "along c": "over 50"}, "hole_density_of_states_mass_mₑ": 24, "effective_density_of_valence_states_at_300_K_per_cm3": 3e+21, "valence_top_at": "Γ", "distance_to_the_next_valence_band_of_its_spin_eV": 0.0, "distance_to_the_valence_top_of_the_other_spin_eV": 1.39}, "ground_state": {"method": "r²SCAN+U", "program": "dft", "energy_above_hull_meV_per_atom": 60, "magnetic_order": "ferromagnetic", "kind_of_order_is_decided_in_this_method": false}, "notes_on_the_results": {"notes": ["Electrons, whose edge lies at M: 520 mₑ in the ab plane and 590 along c, with a harmonic mean of 540. Their density-of-states mass, that of one band with both spins which would hold as many carriers as all their valleys do, is 33.4 mₑ. Two bands of one spin meet at the edge, to within 5 meV. The other spin's edge lies about 0.83 eV higher.", "The valence band comes within 0.02 eV of its top at M too.", "Holes, whose edge lies at Γ: over 100000 mₑ in the ab plane and 50000 along c, with a harmonic mean of 76000. Their band comes within 0.02 eV of that edge at M, where the gap counts as direct. Their density-of-states mass, that of one band with both spins which would hold as many carriers as all their valleys do, is 24.4 mₑ. Two bands of one spin meet at the edge, to within 5 meV. The other spin's edge lies about 1.39 eV lower.", "The gap of these bands, 2.16 eV, is well under HSE06's, 4.83, so their edges may be other states than the real ones, or have other shapes.", "The conduction band may be cerium's 4f, which r²SCAN misplaces.", "A check of the slopes at some points suggests that the interpolation makes the holes about 7% too light.", "The remaining notes are on the crystal's structure and ground state.", "The magnetic order is undecided, since the lowest states are too close to rank with confidence. The spins lie 7.5 Å or more apart and hardly couple, so they would be paramagnetic at all but the lowest temperatures."], "on_the_method": {"known_error": "We have no test on magnets or on bands as narrow as its electrons' and holes', whose masses depend strongly on the functional and the U, and whose real carriers often hop as small polarons."}}, "run_times": {"this_property": ["r²SCAN+U single point with band energies, 4 runs (18 atoms, 75 k-points, spin-polarised): from 45 s (bands at 36 k-points) to 3.5 min (bands at 320 k-points) on 16 vCPUs (Intel Xeon), summing to 8.2 min.", "BoltzTraP2, band interpolation and Boltzmann transport (18 atoms, 8 bands, 24 irreducible k-points): 5 s on 4 vCPUs (AMD EPYC).", "Together these used 2.2 vCPU-hours."]}}